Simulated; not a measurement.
{"formula": "ZrGeTe3Se", "space_group": "Cmc2_1", "property": "infrared spectrum", "method": {"name": "r²SCAN+rVV10, from the harmonic vibrations at Γ and the Born charges, with the response to a field in r²SCAN", "program": "dft", "known_error": "In our tests of r²SCAN on 200 measured infrared and Raman lines of 41 crystals, half of the frequencies were within 1.6% and nine in ten within 7%, soft ones worst, but no intensity was compared with a measurement."}, "notes": ["By symmetry, the optical modes are 6A2, seen in Raman spectra alone; and 11A1 + 5B1 + 11B2, seen in both Raman and infrared spectra.", "Only a few kinds of bond are examined in naming a mode's motion, so it may also stretch others.", "The lines are at their harmonic, transverse frequencies. Stability away from Γ wasn't calculated. Intensities are areas, averaged over directions and for a mole of the formula as it's written. A relative one has the largest as 100, and is null where symmetry forbids the line. Brackets give the direction of the field that is absorbed. Only the main shares of the kinetic energy are given.", "The values leave out spin–orbit coupling.", "The remaining notes are on the crystal's structure and ground state.", "Without spin–orbit coupling, a narrow gap in r²SCAN+rVV10 of a compound of Sb, Te, Hg or Tl can be too wide as well as too narrow."], "structure": {"cell": {"a": 3.949, "b": 16.82, "c": 10.538}, "sites": [["Zr", "4a", 0, 0.1559, 0], ["Ge", "4a", 0, 0.275, 0.1925], ["Te", "4a", 0, 0.1196, 0.7156], ["Te", "4a", 0, 0.3918, 0.7002], ["Te", "4a", 0, 0.4756, 0.4779], ["Se", "4a", 0, 0.2392, 0.4211]], "relaxed_in": "r²SCAN+rVV10", "starting_structure": "a calculated one from the Open Quantum Materials Database"}, "values": {"infrared_active_lines": 27, "strongest_line_cm-1": 184, "its_intensity_km_per_mol": 234, "total_intensity_km_per_mol": 788, "highest_polar_longitudinal_frequency_cm-1": 251, "lines": [{"frequency_cm-1": 43, "symmetry": "A1 (∥ c)", "relative_intensity": 2, "raman_active": true, "kinetic_energy": "Te 71%"}, {"frequency_cm-1": 45, "symmetry": "A2", "relative_intensity": null, "raman_active": true, "kinetic_energy": "Te 71%, Zr 17%"}, {"frequency_cm-1": 56, "symmetry": "A2", "relative_intensity": null, "raman_active": true, "kinetic_energy": "Te 79%, Ge 19%"}, {"frequency_cm-1": 58, "symmetry": "B2 (∥ b)", "relative_intensity": 0, "raman_active": true, "kinetic_energy": "Te 96%"}, {"frequency_cm-1": 64, "symmetry": "A1 (∥ c)", "relative_intensity": 2, "raman_active": true, "kinetic_energy": "Te 58%, Se 22%"}, {"frequency_cm-1": 66, "symmetry": "B1 (∥ a)", "relative_intensity": 3, "raman_active": true, "kinetic_energy": "Te 98%"}, {"frequency_cm-1": 73, "symmetry": "A2", "relative_intensity": null, "raman_active": true, "kinetic_energy": "Te 84%, Ge 16%"}, {"frequency_cm-1": 75, "symmetry": "B2 (∥ b)", "relative_intensity": 3, "raman_active": true, "kinetic_energy": "Te 81%"}, {"frequency_cm-1": 78, "symmetry": "B1 (∥ a)", "relative_intensity": 2, "raman_active": true, "kinetic_energy": "Te 77%, Ge 21%"}, {"frequency_cm-1": 84, "symmetry": "A1 (∥ c)", "relative_intensity": 0, "raman_active": true, "kinetic_energy": "Te 81%, Ge 16%"}, {"frequency_cm-1": 88, "symmetry": "B2 (∥ b)", "relative_intensity": 0, "raman_active": true, "kinetic_energy": "Te 68%, Ge 18%"}, {"frequency_cm-1": 96, "symmetry": "A1 (∥ c)", "relative_intensity": 0, "raman_active": true, "kinetic_energy": "Te 92%"}, {"frequency_cm-1": 102, "symmetry": "B2 (∥ b)", "relative_intensity": 2, "raman_active": true, "kinetic_energy": "Te 93%"}, {"frequency_cm-1": 112, "symmetry": "A2", "relative_intensity": null, "raman_active": true, "kinetic_energy": "Se 75%, Te 21%"}, {"frequency_cm-1": 114, "symmetry": "B1 (∥ a)", "relative_intensity": 11, "raman_active": true, "kinetic_energy": "Se 76%, Te 19%"}, {"frequency_cm-1": 114, "symmetry": "A1 (∥ c)", "relative_intensity": 0, "raman_active": true, "kinetic_energy": "Te 53%, Se 24%, Ge 23%"}, {"frequency_cm-1": 124, "symmetry": "B2 (∥ b)", "relative_intensity": 0, "raman_active": true, "kinetic_energy": "Ge 41%, Se 33%, Te 24%"}, {"frequency_cm-1": 137, "symmetry": "B2 (∥ b)", "relative_intensity": 2, "raman_active": true, "kinetic_energy": "Se 58%, Te 31%"}, {"frequency_cm-1": 137, "symmetry": "A1 (∥ c)", "relative_intensity": 3, "raman_active": true, "kinetic_energy": "Se 49%, Te 41%"}, {"frequency_cm-1": 173, "symmetry": "B1 (∥ a)", "relative_intensity": 63, "raman_active": true, "kinetic_energy": "Zr 75%"}, {"frequency_cm-1": 173, "symmetry": "A2", "relative_intensity": null, "raman_active": true, "kinetic_energy": "Zr 78%"}, {"frequency_cm-1": 184, "symmetry": "A2", "relative_intensity": null, "raman_active": true, "kinetic_energy": "Ge 61%, Te 35%"}, {"frequency_cm-1": 184, "symmetry": "B1 (∥ a)", "relative_intensity": 100, "raman_active": true, "kinetic_energy": "Ge 59%, Te 36%"}, {"frequency_cm-1": 185, "symmetry": "A1 (∥ c)", "relative_intensity": 37, "raman_active": true, "kinetic_energy": "Zr 54%, Te 29%"}, {"frequency_cm-1": 186, "symmetry": "A1 (∥ c)", "relative_intensity": 9, "raman_active": true, "kinetic_energy": "Te 50%, Zr 28%, Se 22%"}, {"frequency_cm-1": 187, "symmetry": "B2 (∥ b)", "relative_intensity": 5, "raman_active": true, "kinetic_energy": "Te 50%, Zr 29%, Se 21%"}, {"frequency_cm-1": 195, "symmetry": "B2 (∥ b)", "relative_intensity": 2, "raman_active": true, "kinetic_energy": "Zr 54%, Se 20%, Te 18%"}, {"frequency_cm-1": 212, "symmetry": "A1 (∥ c)", "relative_intensity": 59, "raman_active": true, "kinetic_energy": "Ge 39%, Se 37%, Te 16%", "motion": "stretches Ge–Se"}, {"frequency_cm-1": 219, "symmetry": "B2 (∥ b)", "relative_intensity": 1, "raman_active": true, "kinetic_energy": "Ge 40%, Te 28%, Se 21%"}, {"frequency_cm-1": 226, "symmetry": "A1 (∥ c)", "relative_intensity": 1, "raman_active": true, "kinetic_energy": "Zr 34%, Te 32%, Ge 19%"}, {"frequency_cm-1": 227, "symmetry": "B2 (∥ b)", "relative_intensity": 16, "raman_active": true, "kinetic_energy": "Te 42%, Zr 31%, Ge 21%"}, {"frequency_cm-1": 249, "symmetry": "B2 (∥ b)", "relative_intensity": 4, "raman_active": true, "kinetic_energy": "Ge 51%, Zr 27%"}, {"frequency_cm-1": 249, "symmetry": "A1 (∥ c)", "relative_intensity": 8, "raman_active": true, "kinetic_energy": "Ge 53%, Zr 29%, Te 16%"}]}, "ground_state": {"method": "r²SCAN+rVV10", "program": "dft", "energy_above_hull_meV_per_atom": 6, "magnetic_order": "none"}, "notes_on_the_results": {"notes": ["The Born charges, as means over directions and each element's atoms, are 2.43 for Zr, 2.17 for Ge, −0.77 for Te and −2.29 for Se. A line's dipole needn't follow from the mean Born charges, since their principal values run from 0.77 to 3.89 for Zr, from 1.20 to 2.96 for Ge, from −1.90 to 1.14 for Te and from −3.24 to −0.87 for Se."]}, "run_times": {"this_property": ["r²SCAN+rVV10 finite-difference Γ-point phonons with their ground state (12 atoms, 120 k-points): 4.7 min on 16 vCPUs (Intel Xeon).", "r²SCAN DFPT permittivity and Born charges with their ground state (12 atoms, 120 k-points, further k-points of its own for the field's response): 2.3 min on 16 vCPUs (Intel Xeon).", "Together these used 1.9 vCPU-hours."]}}